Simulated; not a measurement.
{"formula": "Li2SrCu2As2", "space_group": "R-3m", "property": "optical response and colour of a metal", "method": {"name": "r²SCAN", "program": "dft", "known_error": "In our tests on 21 metals, its reflectance near 633 nm missed the measured one by 4 percentage points in the median, but by 19 to 28 in copper, TiN and AuAl₂, and in an earlier test by 38 in VN."}, "notes": ["The spectrum is that of independent particles, without local fields or spin–orbit coupling. The free electrons' damping isn't calculated, but taken as 0.1 eV. The transitions between bands are smeared by 0.1 eV, and their lifetimes, which would smooth peaks and dips, are left out.", "A reflectance is a flat surface's at normal incidence, and the colour is that of its mirror reflection in daylight. They and ε are means over polarisations. The film is free-standing and has that mean ε, and the sunlight is AM1.5G. The sphere is far smaller than the wavelength, and a value for a range is a mean over photon energy.", "r²SCAN puts the filled d bands of Cu too high, so any transitions from them begin too low, in a true metal by some tenths of an eV.", "The lowest plasmon is taken as the first energy at which ε₁ rises through zero with an ε₂ under 2, or under 5 if that zero is sharp. The strongest peak of energy loss can lie far higher."], "values": {"unscreened_plasma_energy_of_free_electrons_eV": 1.67, "least_unscreened_plasma_energy_over_polarisations_eV": 1.34, "polarisation_of_plasmon_and_onset": "across c", "lowest_plasmon_eV": 0.56, "interband_onset_eV": null, "width_of_clear_window_above_plasmon_eV": 0.8, "reflectance_percent": {"450 nm": 38, "550 nm": 38, "633 nm": 38, "650 nm": 38}, "permittivity_at_633_nm": {"ε1": 12, "ε2": 11}, "interband_ε2": {"0.5 eV": 1.2, "0.75 eV": 0.07, "1 eV": 0.15, "1.25 eV": 0.45, "1.5 eV": 3.1, "2 eV": 11, "3 eV": 9.4, "5 eV": 7.5}, "colour_CIELAB": {"L*": 68, "a*": 1, "b*": 1, "C*": 1}, "sunlight_absorbed_by_an_opaque_piece_percent": 65, "daylight_through_a_10_nm_film_percent": 35, "width_of_hyperbolic_range_eV": 0.0, "absorption_of_a_small_sphere_in_water_um2_per_um3": {"400 to 700 nm": 11, "700 to 1350 nm": 1.2}, "mean_interband_ε2_from_800_to_2500_nm": 0.66}, "structure": {"cell": {"a": 4.196, "c": 24.507}, "sites": [["Li", "6c", 0, 0, 0.1382], ["Sr", "3a", 0, 0, 0], ["Cu", "6c", 0, 0, 0.4279], ["As", "6c", 0, 0, 0.2461]], "relaxed_in": "r²SCAN", "starting_structure": "a guess, made by putting other elements into another crystal's structure, and relaxing or resizing it with learned potentials"}, "ground_state": {"method": "r²SCAN", "program": "dft", "energy_above_hull_meV_per_atom": 0, "magnetic_order": "none"}, "notes_on_the_results": {"notes": ["The free electrons' plasma energy is 1.67 eV (1.8 across c and 1.3 along c). The plasmon is given for light polarised across c, where the crystal conducts best. With the transitions between bands, the lowest plasmon lies at 0.56 eV, where that polarisation's ε₁ rises through zero and ε₂, with the free electrons' part, is 2.6. With such a loss a zero counts only if its width is under a fifth of its energy, and this one's width is 0.11 eV, which depends on the assumed damping. By axis, the lowest plasmons are: 0.56 eV across c and none under 8 eV (a zero at 0.46 eV is too damped) along c.", "Up to 8 eV, the mean ε₂ of the transitions between bands has local peaks of 12 at 2.2 eV and 11 at 3.4 eV. For light polarised across c, the ε₂ of the transitions between bands is already over 1 at 0.3 eV, the lowest energy that is looked at, so no onset is given. But it falls under 1 higher up. Counting only energies below 5 eV, it stays there longest from 0.55 eV, and that stretch ends at 1.36 eV. It stays under 1 from the plasmon up to 1.36 eV, which is a clear window of 0.80 eV.", "At 633 nm, by axis, ε is 15 + 13i across c and 7.9 + 5.9i along c. Depending on the polarisation, it reflects 43% across c and 29% along c, a contrast of 13 points by the unrounded values.", "Between 0.5 and 5 eV, a small sphere of it in water absorbs with its most prominent peak at 0.51 eV, where its cross-section for each volume is 10 μm² per μm³ and ε is −2.9 + 3.8i for the polarisation that absorbs most. By 5 eV that cross-section has risen further, to 45. The sphere's plasmon needs ε₁ near −3.5 and a small ε₂.", "From 5.15 eV to 6.16 eV, ε₁ is negative for one polarisation and positive for another, and that is the widest of several such stretches. But to count as hyperbolic it has to be larger in size than ε₂ in both, and no such range is 0.05 eV wide. Within that stretch it comes nearest at 5.76 eV, where ε is −0.61 + 7.0i across c and 1.2 + 8.2i along c."]}, "run_times": {"this_property": ["r²SCAN single point with independent-particle optics (7 atoms, 512 k-points, 86 bands, k·p interpolation between the k-points): 97 s on 4 vCPUs (Intel Xeon)."]}}